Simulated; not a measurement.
{"material": "amorphous Ta₀.₆Al₀.₄O₂.₁ on 4H-SiC", "family": "amorphous insulators on GaN and silicon carbide", "design": {"channel": "4H-SiC", "host": "Ta", "guest": "Al", "share": 0.4, "nitrogen": 0}, "what": "one cell of amorphous Ta₀.₆Al₀.₄O₂.₁", "formula": "Al14Ta20O71", "method": "Quenched from the melt with the learned potential PET-MAD, which also gave the vibrations, and relaxed with its cell in r²SCAN (our DFT code). The gap with vibrations is from one snapshot, so its difference from the gap at rest is noisy. A gap is at Γ. It passes over one filled level for every 20 anions, and up to as many empty ones that are spread over fewer than ten atoms. The optical permittivity is from r²SCAN in VASP.", "check_against_measurements": {"summary": "Barriers for holes were compared with 18 photoemission values from three groups, mostly of simple oxides on GaN. A change of insulator within one group's values was 0.63 eV off, against 1.03 eV for predicting no change, but among the metal oxides alone it was hardly better than predicting no change. Barriers for electrons failed the same check (1.6 eV off, no better than no change), and oxynitrides, the interface's own dipole and the other properties are unchecked.", "properties": {"barrier for holes": {"bar": "missed, with an error in a change of 0.63 eV, where 0.5 was allowed and predicting no change gives 1.03", "least_change_taken_as_resolved": "0.65 eV"}}, "failed": {"barrier for electrons": "an error in a change of 1.63 eV, against a bar of 0.50 and 1.60 for predicting no change"}}, "caveats": ["The hybrid's gaps of these glasses can miss those of real films by about 2 eV either way. Silica's is 9.9 eV against a measured 8.9 (Afanas'ev and Stesmans, 2000), and MgO's barriers on GaN are 2.3 eV for holes and 0.1 for electrons, against a measured 1.2 and 2.8 (Supardan and colleagues, 2019)."], "caution": "Some of these results are doubtful; see the notes after them.", "quench_ps": 13.8, "partly_crystallised": false, "density_g_cm3": 5.798, "optical_permittivity_zz": 3.422, "gap_ev": {"r2scan": 4.271, "hse06": 5.372, "dielectric_dependent_pbe0": 6.547, "dielectric_dependent_pbe0_with_vibrations": 6.363}, "cations": {"Al": {"anions_around": 4.5, "median_bond_angstrom": 1.815}, "Ta": {"anions_around": 5.55, "median_bond_angstrom": 1.964}}, "largest_force_left_ev_angstrom": 0.02, "structure_from_learned_potential": {"lattice_angstrom": [[11.387, 0.0, 0.0], [0.0, 11.387, 0.0], [0.0, 0.0, 11.387]], "sites_fractional": [["O", 0.9355, 0.2723, 0.7239], ["O", 0.8835, 0.9476, 0.3757], ["O", 0.4539, 0.5945, 0.1317], ["O", 0.2002, 0.5174, 0.7724], ["O", 0.884, 0.732, 0.8909], ["O", 0.1449, 0.8428, 0.9096], ["Al", 0.4871, 0.7491, 0.4295], ["Ta", 0.7542, 0.4314, 0.1307], ["Ta", 0.3035, 0.8391, 0.8171], ["Al", 0.2076, 0.219, 0.0568], ["Al", 0.3965, 0.5793, 0.2759], ["Al", 0.758, 0.4442, 0.4488], ["Ta", 0.8189, 0.9571, 0.5297], ["O", 0.7684, 0.3685, 0.9751], ["O", 0.852, 0.0964, 0.2061], ["O", 0.7555, 0.5872, 0.0547], ["Ta", 0.0808, 0.4794, 0.4357], ["O", 0.5383, 0.0555, 0.0566], ["O", 0.8876, 0.3398, 0.1698], ["Ta", 0.964, 0.2105, 0.2361], ["O", 0.9214, 0.4218, 0.4552], ["O", 0.3554, 0.6952, 0.8926], ["O", 0.3116, 0.9884, 0.28], ["Al", 0.3496, 0.1284, 0.2965], ["O", 0.093, 0.3333, 0.545], ["O", 0.731, 0.8444, 0.0389], ["O", 0.5898, 0.357, 0.7416], ["O", 0.0139, 0.6001, 0.314], ["O", 0.6245, 0.3479, 0.1759], ["O", 0.4242, 0.9132, 0.9405], ["Ta", 0.7252, 0.6924, 0.9304], ["Ta", 0.5624, 0.8918, 0.062], ["O", 0.2004, 0.3742, 0.0952], ["Ta", 0.8941, 0.3661, 0.8665], ["O", 0.5995, 0.5409, 0.8966], ["O", 0.6555, 0.9493, 0.2254], ["O", 0.3661, 0.4569, 0.9346], ["O", 0.8111, 0.4664, 0.7694], ["Al", 0.661, 0.4985, 0.7573], ["O", 0.4143, 0.3429, 0.5505], ["O", 0.4166, 0.4101, 0.2859], ["O", 0.4617, 0.833, 0.1712], ["O", 0.5225, 0.1018, 0.6183], ["Ta", 0.8976, 0.1017, 0.8029], ["O", 0.5089, 0.5952, 0.3907], ["O", 0.3736, 0.581, 0.5908], ["O", 0.245, 0.4335, 0.4336], ["Al", 0.577, 0.0153, 0.3439], ["O", 0.7078, 0.6702, 0.7577], ["O", 0.6784, 0.0157, 0.4609], ["Al", 0.3263, 0.8454, 0.2477], ["O", 0.7882, 0.6011, 0.4792], ["O", 0.0866, 0.1655, 0.1407], ["Ta", 0.9304, 0.2652, 0.5493], ["O", 0.273, 0.1078, 0.9703], ["O", 0.5644, 0.7439, 0.9619], ["O", 0.0161, 0.453, 0.926], ["O", 0.8235, 0.7614, 0.2652], ["O", 0.3184, 0.2194, 0.175], ["O", 0.9936, 0.7011, 0.0822], ["Al", 0.2323, 0.6103, 0.6509], ["O", 0.2362, 0.7573, 0.6953], ["O", 0.1846, 0.5909, 0.0257], ["O", 0.6219, 0.5335, 0.6095], ["O", 0.9164, 0.2004, 0.9292], ["O", 0.4668, 0.1664, 0.8513], ["Ta", 0.489, 0.4834, 0.5235], ["Ta", 0.1932, 0.4577, 0.9235], ["Ta", 0.4556, 0.591, 0.9697], ["Ta", 0.9908, 0.8336, 0.968], ["O", 0.1788, 0.284, 0.8996], ["O", 0.2577, 0.2194, 0.6608], ["Al", 0.5417, 0.3147, 0.3018], ["Ta", 0.2503, 0.3595, 0.2605], ["O", 0.7791, 0.5054, 0.2855], ["Al", 0.8552, 0.6319, 0.3379], ["O", 0.91, 0.9563, 0.8745], ["Al", 0.2612, 0.2996, 0.527], ["O", 0.6976, 0.9397, 0.6696], ["O", 0.0671, 0.0916, 0.7715], ["O", 0.5073, 0.1561, 0.3198], ["Al", 0.7261, 0.6892, 0.5972], ["O", 0.2408, 0.5424, 0.2478], ["O", 0.5984, 0.7647, 0.5389], ["Ta", 0.5804, 0.1976, 0.7418], ["O", 0.9544, 0.9187, 0.1073], ["O", 0.3584, 0.7285, 0.3441], ["O", 0.0851, 0.3558, 0.2982], ["O", 0.2711, 0.2237, 0.3885], ["O", 0.285, 0.9997, 0.7713], ["O", 0.4495, 0.8651, 0.7052], ["Ta", 0.2147, 0.1465, 0.7962], ["O", 0.8391, 0.8022, 0.5711], ["O", 0.9562, 0.1846, 0.4035], ["O", 0.4876, 0.9123, 0.4292], ["Ta", 0.1211, 0.6471, 0.1684], ["Ta", 0.5515, 0.9326, 0.6012], ["Al", 0.42, 0.0669, 0.9592], ["O", 0.1969, 0.7852, 0.1862], ["O", 0.7754, 0.312, 0.5468], ["O", 0.6113, 0.3899, 0.4177], ["O", 0.1165, 0.5888, 0.5496], ["O", 0.8956, 0.0836, 0.6128], ["O", 0.7271, 0.1432, 0.7909], ["Ta", 0.8274, 0.9194, 0.217]]}, "structure_after_r2scan": {"lattice_angstrom": [[11.464, -0.299, 0.189], [-0.299, 11.447, 0.123], [0.189, 0.123, 11.215]], "sites_fractional": [["O", 0.9336, 0.2714, 0.7168], ["O", 0.8755, 0.9507, 0.3672], ["O", 0.4398, 0.5962, 0.1302], ["O", 0.2163, 0.514, 0.7586], ["O", 0.8843, 0.7344, 0.8946], ["O", 0.1461, 0.8482, 0.9126], ["Al", 0.4634, 0.7356, 0.4591], ["Ta", 0.7579, 0.4292, 0.1301], ["Ta", 0.3029, 0.8391, 0.8196], ["Al", 0.2143, 0.2176, 0.0544], ["Al", 0.3889, 0.5823, 0.2807], ["Al", 0.763, 0.4404, 0.4481], ["Ta", 0.817, 0.9588, 0.5267], ["O", 0.7698, 0.3694, 0.9737], ["O", 0.8459, 0.095, 0.1927], ["O", 0.7537, 0.5874, 0.0598], ["Ta", 0.0909, 0.4853, 0.4247], ["O", 0.5343, 0.0555, 0.0638], ["O", 0.8923, 0.3431, 0.1641], ["Ta", 0.9587, 0.2089, 0.2248], ["O", 0.9287, 0.4282, 0.462], ["O", 0.3544, 0.6961, 0.8921], ["O", 0.3094, 0.9821, 0.2948], ["Al", 0.345, 0.1243, 0.3058], ["O", 0.0928, 0.3358, 0.5395], ["O", 0.7297, 0.8466, 0.0471], ["O", 0.6019, 0.355, 0.7406], ["O", 0.0131, 0.6025, 0.3101], ["O", 0.6282, 0.342, 0.1833], ["O", 0.4238, 0.9132, 0.9438], ["Ta", 0.7246, 0.6937, 0.9333], ["Ta", 0.5599, 0.8943, 0.0654], ["O", 0.2174, 0.3714, 0.0907], ["Ta", 0.8948, 0.365, 0.8579], ["O", 0.6016, 0.5423, 0.903], ["O", 0.648, 0.9477, 0.2287], ["O", 0.3712, 0.4597, 0.9232], ["O", 0.8155, 0.4664, 0.762], ["Al", 0.6666, 0.499, 0.7632], ["O", 0.3988, 0.3682, 0.5727], ["O", 0.418, 0.4108, 0.2843], ["O", 0.4559, 0.83, 0.1747], ["O", 0.5278, 0.0993, 0.6201], ["Ta", 0.8956, 0.0995, 0.8028], ["O", 0.5089, 0.5998, 0.3833], ["O", 0.3869, 0.6217, 0.5713], ["O", 0.2521, 0.4347, 0.4306], ["Al", 0.5699, 0.0127, 0.3484], ["O", 0.7166, 0.6695, 0.7596], ["O", 0.6759, 0.0141, 0.4599], ["Al", 0.324, 0.8412, 0.2591], ["O", 0.7853, 0.5973, 0.4812], ["O", 0.0845, 0.1663, 0.1335], ["Ta", 0.93, 0.2658, 0.541], ["O", 0.2751, 0.1047, 0.9724], ["O", 0.566, 0.7481, 0.9601], ["O", 0.0238, 0.4455, 0.9117], ["O", 0.8193, 0.7583, 0.2647], ["O", 0.3149, 0.2117, 0.1796], ["O", 0.997, 0.7016, 0.0816], ["Al", 0.2418, 0.6194, 0.6412], ["O", 0.2325, 0.7588, 0.6982], ["O", 0.1813, 0.5819, 0.0193], ["O", 0.6126, 0.5435, 0.6215], ["O", 0.9107, 0.2016, 0.9272], ["O", 0.4738, 0.1653, 0.8552], ["Ta", 0.4935, 0.4927, 0.5231], ["Ta", 0.2005, 0.4534, 0.9137], ["Ta", 0.4542, 0.5966, 0.9675], ["Ta", 0.9912, 0.8367, 0.9704], ["O", 0.1868, 0.2801, 0.8971], ["O", 0.2533, 0.2133, 0.6559], ["Al", 0.5363, 0.3158, 0.3088], ["Ta", 0.2529, 0.3535, 0.2597], ["O", 0.7866, 0.4975, 0.2889], ["Al", 0.8564, 0.6317, 0.3369], ["O", 0.9047, 0.9564, 0.879], ["Al", 0.2546, 0.306, 0.5299], ["O", 0.6994, 0.9389, 0.67], ["O", 0.0654, 0.0909, 0.7763], ["O", 0.5022, 0.155, 0.3288], ["Al", 0.7224, 0.6909, 0.5949], ["O", 0.2309, 0.5407, 0.2528], ["O", 0.597, 0.7655, 0.5426], ["Ta", 0.5885, 0.1961, 0.741], ["O", 0.9562, 0.919, 0.1098], ["O", 0.3476, 0.722, 0.3544], ["O", 0.0885, 0.3535, 0.2955], ["O", 0.2724, 0.2245, 0.395], ["O", 0.2883, 0.9997, 0.7694], ["O", 0.4479, 0.8613, 0.7109], ["Ta", 0.2161, 0.1396, 0.7968], ["O", 0.8374, 0.8049, 0.5648], ["O", 0.9507, 0.184, 0.3953], ["O", 0.4791, 0.9059, 0.4408], ["Ta", 0.1229, 0.6455, 0.1616], ["Ta", 0.5538, 0.9311, 0.6025], ["Al", 0.4199, 0.0646, 0.9645], ["O", 0.206, 0.7818, 0.1787], ["O", 0.7732, 0.3027, 0.5329], ["O", 0.6043, 0.3949, 0.4269], ["O", 0.1302, 0.5923, 0.5386], ["O", 0.8984, 0.0834, 0.6104], ["O", 0.7281, 0.1393, 0.7913], ["Ta", 0.8181, 0.9153, 0.2114]]}, "notes_on_the_results": {"known_limit": "Against 12 measured cases on GaN and SiC, ten of this method's conduction edges were within about 0.8 eV, as often high as low. MgO's was about 3 eV too low, and that of an oxide of Al and Ti 1.5 eV too high. So a change in the barrier for electrons between insulators was no better than predicting none. "}, "run_times": ["r²SCAN and HSE06 on the channel's crystal in our DFT code (8 atoms): 8 s on 16 vCPUs (Intel Xeon).", "melt, quench and vibrations of the glass with PET-MAD, 6 runs (105 atoms): 1,544 to 1,998 s each on 4 vCPUs (AMD EPYC, Intel Xeon).", "r²SCAN relaxation of the glass in our DFT code, 6 runs (105 atoms): 143 to 488 s each on 16 vCPUs (AMD EPYC).", "levels of the glass in our DFT code, once with HSE06 and twice with dielectric-dependent PBE0, 6 runs (105 atoms): 181 to 343 s each on 16 vCPUs (AMD EPYC).", "melt and quench of the insulator on the channel with PET-MAD, 10 runs (273 atoms): 668 to 1,260 s each on 16 vCPUs (AMD EPYC, Intel Xeon).", "r²SCAN relaxation of the stack in our DFT code, 10 runs (369 atoms): 158 to 408 s each on 16 vCPUs (AMD EPYC, Intel Xeon)."]}